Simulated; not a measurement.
{"formula": "Sr16Mn8O29", "space_group": "P1", "property": "magnetic ground state among collinear orders", "method": {"name": "r²SCAN+U (U = 1.7 eV on Mn)", "program": "dft", "known_error": "On oxides and halides with a U in our tests, it told rightly whether a magnet has a net moment or is an antiferromagnet in 158 of 184, missed measured ordered moments by 0.3 μB on average, and gave an order to 10 of 11 that really have none. Its competing phases and elements may have used any of our builds. Put on one zero, their energies agreed within 0.13 meV per atom in nine of ten, but about one magnetic run in fifty ended in another state."}, "notes": ["The moments are spins alone, and a site's is that within a sphere whose radius is about 0.4 of its atom's shortest bond.", "A label such as Mn1 counts that element's sites, in the structure's order.", "In our tests on oxides, the gap in r²SCAN with a U missed measured ones by 0.5 eV on average, and was about as often too wide as too narrow."], "caution": "Some of these results are doubtful; see the notes after them.", "values": {"magnetic_order": "ferrimagnetic", "kind_of_order_is_decided_in_this_method": true, "net_moment_μB_per_formula_unit": 0.0, "site_moments_μB": {"Mn1": 3.16, "Mn2": 2.64, "Mn3": -2.64, "Mn4": 3.13, "Mn5": -3.19, "Mn6": -3.13, "Mn7": 3.19, "Mn8": -3.17, "O2": 0.07, "O9": 0.04, "O11": 0.06, "O16": -0.03, "O17": -0.04, "O24": -0.07, "O25": -0.07}, "list_of_orders": [{"order": "the ground state's order (spins opposed in all of the Mn1–Mn8 pairs at 3.76 Å, all of the Mn2–Mn3 pairs at 3.79 Å, all of the Mn5–Mn7 pairs at 3.80 Å, all of the Mn2–Mn8 pairs at 3.81 Å, none of the Mn3–Mn5 pairs at 3.84 Å and none of the Mn4–Mn7 pairs at 6.79 Å)", "energy_meV_per_magnetic_atom": -24}, {"order": "spins opposed in all of the Mn1–Mn8 pairs at 3.76 Å, all of the Mn2–Mn3 pairs at 3.79 Å, all of the Mn5–Mn7 pairs at 3.80 Å, all of the Mn2–Mn8 pairs at 3.81 Å, none of the Mn3–Mn5 pairs at 3.84 Å and all of the Mn4–Mn7 pairs at 6.79 Å", "energy_meV_per_magnetic_atom": -24}, {"order": "spins opposed in all of the Mn1–Mn8 pairs at 3.76 Å, all of the Mn2–Mn3 pairs at 3.79 Å, all of the Mn5–Mn7 pairs at 3.80 Å, none of the Mn2–Mn8 pairs at 3.81 Å, all of the Mn3–Mn5 pairs at 3.84 Å and none of the Mn4–Mn7 pairs at 6.79 Å", "energy_meV_per_magnetic_atom": -18.7}, {"order": "parallel spins", "energy_meV_per_magnetic_atom": 0}, {"order": "spins opposed in all of the Mn1–Mn8 pairs at 3.76 Å, all of the Mn2–Mn3 pairs at 3.79 Å, all of the Mn5–Mn7 pairs at 3.80 Å, all of the Mn2–Mn8 pairs at 3.81 Å, all of the Mn3–Mn5 pairs at 3.84 Å and none of the Mn4–Mn7 pairs at 6.79 Å", "energy_meV_per_magnetic_atom": 18.9}]}, "structure": {"cell": {"a": 6.829, "b": 10.244, "c": 10.803, "alpha": 90.12, "beta": 90.06, "gamma": 104.39}, "sites": [["Sr", "1a", 0, 0, 0], ["Sr", "1a", 0.0031, 0.9868, 0.5052], ["Sr", "1a", 0.1775, 0.5864, 0.2625], ["Sr", "1a", 0.1966, 0.6032, 0.765], ["Sr", "1a", 0.2336, 0.231, 0.2506], ["Sr", "1a", 0.2566, 0.2436, 0.7556], ["Sr", "1a", 0.4243, 0.8469, 0.5083], ["Sr", "1a", 0.4464, 0.8504, 0.0034], ["Sr", "1a", 0.4817, 0.493, 0.512], ["Sr", "1a", 0.5067, 0.491, 0.01], ["Sr", "1a", 0.6766, 0.0841, 0.2491], ["Sr", "1a", 0.6817, 0.1011, 0.7543], ["Sr", "1a", 0.7359, 0.7343, 0.2607], ["Sr", "1a", 0.754, 0.7502, 0.764], ["Sr", "1a", 0.9284, 0.3508, 0.0065], ["Sr", "1a", 0.9446, 0.3374, 0.5082], ["Mn", "1a", 0.2128, 0.9153, 0.253], ["Mn", "1a", 0.2171, 0.921, 0.7595], ["Mn", "1a", 0.463, 0.1677, 0.006], ["Mn", "1a", 0.4708, 0.1692, 0.5055], ["Mn", "1a", 0.7111, 0.4151, 0.2613], ["Mn", "1a", 0.7202, 0.4201, 0.755], ["Mn", "1a", 0.9581, 0.665, 0.5085], ["Mn", "1a", 0.9725, 0.6725, 0.0078], ["O", "1a", 0.081, 0.7852, 0.6406], ["O", "1a", 0.083, 0.7872, 0.3686], ["O", "1a", 0.105, 0.8057, 0.8946], ["O", "1a", 0.1811, 0.5826, 0.5182], ["O", "1a", 0.2142, 0.6006, 0.018], ["O", "1a", 0.2276, 0.2493, 0.0065], ["O", "1a", 0.2474, 0.2538, 0.4965], ["O", "1a", 0.3286, 0.0307, 0.1207], ["O", "1a", 0.3331, 0.036, 0.6332], ["O", "1a", 0.3464, 0.0525, 0.8748], ["O", "1a", 0.355, 0.0552, 0.3773], ["O", "1a", 0.4355, 0.8269, 0.2478], ["O", "1a", 0.4525, 0.8436, 0.7581], ["O", "1a", 0.471, 0.4831, 0.2682], ["O", "1a", 0.4962, 0.5072, 0.7495], ["O", "1a", 0.5781, 0.284, 0.142], ["O", "1a", 0.5889, 0.2944, 0.8905], ["O", "1a", 0.6056, 0.3056, 0.6195], ["O", "1a", 0.6988, 0.0931, 0.0047], ["O", "1a", 0.7109, 0.096, 0.4976], ["O", "1a", 0.721, 0.7375, 0.5163], ["O", "1a", 0.748, 0.7572, 0.0163], ["O", "1a", 0.8163, 0.5204, 0.4042], ["O", "1a", 0.8502, 0.549, 0.8674], ["O", "1a", 0.8532, 0.5554, 0.1361], ["O", "1a", 0.9321, 0.3286, 0.2658], ["O", "1a", 0.9616, 0.3494, 0.7485], ["O", "1a", 0.9705, 0.9831, 0.2447], ["O", "1a", 0.9809, -0.0006, 0.7562]], "relaxed_in": "r²SCAN+U (U = 1.7 eV on Mn)", "starting_structure": "a calculated one from the Materials Project"}, "ground_state": {"method": "r²SCAN+U", "program": "dft", "energy_above_hull_meV_per_atom": 0}, "notes_on_the_results": {"notes": ["By their coarse meshes of k-points, the list's energies can be several meV off.", "Its opposed Mn moments are equal, as in an antiferromagnet, and it counts as ferrimagnetic only because no symmetry relates their sites. Spins are opposed in all of the Mn1–Mn8 pairs at 3.72 Å and in all of the Mn4–Mn5 pairs at 3.74 Å. The pairs that O bridges at over 140° are Mn–O–Mn at 3.76 to 3.82 Å (162 to 173°), all opposed; and Mn–O–Mn at 3.84 to 3.92 Å (172 to 176°), all parallel.", "This is the lowest state found from 51 collinear starts. The list's distances and energies, per Mn, are from rougher runs with fewer k-points, on the structure relaxed from parallel spins. With the two compared states relaxed and with the full k-points, this state lies 27 meV per Mn below parallel spins. The list leaves out further states, from −18.7 up.", "The electrons with a U may settle in several states, and this is the lowest that a search found in this cell."]}}